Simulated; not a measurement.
{"formula": "CoSiF6", "space_group": "R-3", "property": "refractive index and optical absorption", "method": {"name": "r²SCAN+U by independent particles, moved to HSE06's gap, without excitons, local fields, phonons or spin–orbit coupling", "program": "dft", "known_error": "We have no test on magnets, and in our tests on 54 other crystals with direct gaps over 1.2 eV, it missed the refractive index measured below the gap by 3% on average."}, "notes": ["In a magnet one shift for all transitions is crude, and those within an ion's own shell, which colour many such crystals, are missing.", "The onsets share the error of HSE06's gap. In our tests on 44 magnetic insulators of 3d metals, HSE06 missed the measured gap, mostly an edge of absorption, by 0.7 eV on average, and was usually too wide.", "The remaining notes are on the crystal's structure and ground state.", "In our tests on five chlorides and bromides, the gap in r²SCAN with a U was up to 1.5 eV too narrow. We have tested no fluoride, whose gap may be several eV too narrow.", "r²SCAN+U can choose the wrong magnetic order, or give one to a crystal that really has none."], "caution": "The crystal's structure or ground state is in some doubt; see the notes after the results.", "structure": {"cell": {"a": 4.904, "c": 12.834}, "sites": [["Co", "3a", 0, 0, 0], ["Si", "3b", 0, 0, 0.5], ["F", "18f", 0.0376, 0.4009, 0.2427]], "relaxed_in": "r²SCAN+U (U = 2.3 eV on Co)", "starting_structure": "a calculated one from the Alexandria database"}, "values": {"refractive_index_at_long_wavelengths": 1.44, "electronic_permittivity": 2.06, "refractive_index_at_589_nm": 1.44, "birefringence_at_long_wavelengths": 0.004, "birefringence_at_589_nm": 0.004, "abbe_number": 110, "onset_of_direct_absorption_at_1_per_μm_eV": 6.46, "onset_above_band_gap_eV": 1.15, "onset_of_direct_absorption_at_10_per_μm_eV": 7.65, "direct_absorption_at_589_nm_per_μm": 0, "efficiency_of_an_ideal_solar_cell_0.5_μm_thick_by_direct_absorption_percent": 0.0}, "ground_state": {"method": "r²SCAN+U", "program": "dft", "energy_above_hull_meV_per_atom": 0, "magnetic_order": "antiferromagnetic", "kind_of_order_is_decided_in_this_method": false}, "notes_on_the_results": {"notes": ["Every transition is moved up by 1.19 eV, which makes the least direct gap 5.32 eV, as in HSE06. That is also its band gap.", "The transition across r²SCAN+U's least direct gap is forbidden or nearly so: its Kane energy 2|p|²/m is under 0.01 eV. No transition at that point up to 3.0 eV higher has a mean Kane energy of 1 eV.", "Direct absorption that is under 1 per μm, but can still matter in a thick piece, begins at the least direct gap of 5.32 eV.", "The polarisations' onsets lie close together: their spread, from where one reaches 1 per μm to where all do, is 0.05 eV.", "Up to 12 eV, the mean ε₂, smoothed, has peaks of 0.26 at 7.7 eV, 0.26 at 8.1 eV and 0.53 at 9.2 eV.", "The remaining notes are on the crystal's structure and ground state.", "The magnetic order is undecided, since the lowest states are too close to rank with confidence."]}, "run_times": {"this_property": ["HSE06 single point with band energies (16 atoms, 32 k-points, bands at 1 k-point, spin-polarised): 26 s on 16 vCPUs (AMD EPYC).", "r²SCAN+U single point with independent-particle optics, 2 runs (16 atoms, 256 k-points, spin-polarised): 17 s (1 k-point for the optics, 36 empty bands) and 3.9 min (52 empty bands) on 16 vCPUs (AMD EPYC).", "Together these used 74 vCPU-minutes."]}}